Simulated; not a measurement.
{"formula": "InV2O6", "space_group": "P-1", "property": "band gap", "method": {"name": "HSE06, without phonons or spin–orbit coupling", "program": "dft", "known_error": "In our tests on seven magnetic oxides of Ti or V, HSE06's gap was 0.9 to 2.2 eV wider than the measured one."}, "notes": ["Whether the gap is direct is judged in the zone of the magnetic cell, which is twice as large as the crystal's primitive cell and folds its bands.", "HSE06 can hold up moments and open a false gap in a compound that is really a metal, as many with one d electron or a mixed valence are.", "HSE06 with spin–orbit coupling isn't set up here for magnets.", "Spin–orbit coupling, which is left out, may change this gap.", "The remaining notes are on the crystal's structure and ground state.", "r²SCAN+U can choose the wrong magnetic order, or give one to a crystal that really has none.", "A U can give moments to a compound with one d electron that really has none, as it does the metal SrVO₃, and VO₂, whose ions really pair.", "With a U, an order of the d orbitals can distort a crystal far more than it really does."], "structure": {"cell": {"a": 5.045, "b": 6.643, "c": 7.137, "alpha": 105.61, "beta": 110.63, "gamma": 99.75}, "sites": [["In", "1a", 0, 0, 0], ["In", "1b", 0, 0, 0.5], ["V", "2i", 0.2652, 0.6351, 0.2247], ["V", "2i", 0.2727, 0.6261, 0.7238], ["O", "2i", 0.1616, 0.5759, 0.426], ["O", "2i", 0.1704, 0.5758, 0.9441], ["O", "2i", 0.1771, 0.8845, 0.7637], ["O", "2i", 0.2101, 0.89, 0.275], ["O", "2i", 0.3481, 0.2989, 0.1612], ["O", "2i", 0.3545, 0.3047, 0.6649]], "relaxed_in": "r²SCAN+U (U = 1 eV on V)", "starting_structure": "a calculated one from the Alexandria database"}, "values": {"band_gap_eV": 2.27, "gap_type": "indirect, but nearly direct", "least_direct_gap_eV": 2.3, "band_gap_with_spin_orbit_eV": null, "sizes_of_the_largest_moments_within_atomic_spheres_μB": {"V": 0.72}}, "ground_state": {"method": "r²SCAN+U", "program": "dft", "energy_above_hull_meV_per_atom": 32, "band_gap_eV": 0.98, "magnetic_order": "antiferromagnetic", "kind_of_order_is_decided_in_this_method": false}, "notes_on_the_results": {"notes": ["The remaining notes are on the crystal's structure and ground state.", "The crystal's relaxation began in space group C2/m with 9 atoms in the primitive cell, and didn't keep that symmetry.", "Against the structure on which the magnetic orders were first compared, the lowest one's relaxation shifts atoms by up to 0.09 Å."]}, "run_times": {"this_property": ["HSE06 single point with band energies (36 atoms, 24 k-points, bands at 6 k-points, spin-polarised): 94 s on 16 vCPUs (AMD EPYC)."]}}